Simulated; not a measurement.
{"formula": "Li3CeBi2", "space_group": "P-3m1", "property": "magnetic ordering temperature, exchange couplings and magnons", "method": {"name": "r²SCAN fit to collinear orders' energies, with a classical Monte Carlo", "program": "The DFT code and UppASD 6.0.2", "known_error": "Our tests had too few crystals with such spins to give its error."}, "notes": ["These values belong to the calculated collinear order, which may well not be the real one, and another order would have others.", "The couplings are from the energies of collinear orders, with the relaxed crystal held. 14 runs were made, in cells of up to 24 atoms. The k-meshes have 32 to 72 points.", "The Curie–Weiss temperature is much rougher than an ordering temperature, and can have the wrong sign where couplings compete.", "With the same couplings, quantum spins S would have mean-field and Curie–Weiss temperatures (S + 1)/S times as large as these classical ones.", "The remaining notes are on the crystal's structure and ground state.", "r²SCAN leaves the 4f electron of trivalent Ce at the Fermi level, which can make an insulator a metal. A partly filled 4f shell has several states in r²SCAN, and a calculation can end in one that is up to 0.1 eV per atom above the lowest.", "The ground state's two gaps alone don't show whether spin–orbit coupling has inverted the bands.", "In our tests on intermetallic compounds and pnictides of trivalent Ce, HSE06 narrowed the gap in over a third, and widened it in most others. So the gap in r²SCAN can be too wide as well as too narrow.", "With spin–orbit coupling a gap in r²SCAN is usually too narrow, unless the bands are inverted, so it needn't be nearer the real one than the gap without.", "r²SCAN can choose the wrong magnetic order, or give one to a crystal that really has none."], "caution": "Some of these results are doubtful; see the notes after them.", "values": {"neel_temperature_K": null}, "structure": {"cell": {"a": 4.716, "c": 7.541}, "sites": [["Li", "1a", 0, 0, 0], ["Li", "2d", "1/3", "2/3", 0.1429], ["Ce", "1b", 0, 0, 0.5], ["Bi", "2d", "1/3", "2/3", 0.754]], "relaxed_in": "r²SCAN", "starting_structure": "a measured one from the Crystallography Open Database"}, "ground_state": {"method": "r²SCAN", "program": "dft", "energy_above_hull_meV_per_atom": 0, "magnetic_order": "antiferromagnetic"}, "notes_on_the_results": {"notes": ["The fit is too poor for any of the figures below to be given as a value. Such a misfit comes from couplings of more than two spins, from orbitals that are filled differently in different orders, or from longer couplings than could be fitted.", "They are fitted to E = −Σ J e·e over pairs of unit vectors, so a positive J favours parallel spins. There are 4 couplings, out to 8.9 Å, which take in those of longer bonds. Of the couplings, 2 are too small to tell from none, and taken as none. The fit misses the energies by 0.29 meV per spin, where those energies span 4.7 meV per spin. The spins are Ce 1.0 μB, by the orders' net moments. Spin–orbit coupling is left out, and the functional describes the f moments of Ce badly, so what follows may be far from the truth.", "The chief couplings in meV, each with the first atom's number of such neighbours and how their spins lie: Ce–Ce −0.81 (6 at 4.72 Å, 67% opposed), −0.16 (12 at 8.89 Å, 67% opposed).", "All of one atom's couplings add up to: Ce +2.25 meV. In such a sum each counts as positive where it favours this order. In the model, parallel spins lie 4.5 meV per spin above this order, with the structure held.", "Cooled in UppASD, the model ends in a spiral or canted state, 0.56 meV per spin below this order. That gain is 33.3% of the cooled state's energy. In that state the Ce–Ce pairs at 4.72 Å that are parallel in this order have a mean cosine of −0.50, and the Ce–Ce pairs at 4.72 Å that are opposed in this order have a mean cosine of −0.50. The gain is under twice what the fit misses its own energies by, so it doesn't show which state is really lower.", "In a classical Monte Carlo (UppASD) the cooled state orders at 7.9 K, against 13 K in mean field. That state isn't the collinear order that was calculated. The Curie–Weiss temperature is −26 K."]}, "run_times": {"this_property": ["r²SCAN single point, 6 runs (12 atoms, 72 k-points, spin-polarised): 14 to 68 s each on 4 vCPUs (AMD EPYC), summing to 3.5 min.", "r²SCAN single point, 8 runs (24 atoms, spin-polarised): from 31 s to 57 s (both of those: 36 k-points) on 16 vCPUs (AMD EPYC), summing to 5.3 min.", "UppASD, classical Heisenberg Monte Carlo temperature scan with the model's ground state (2 spins and 18 couplings per cell, supercells of some thousands of spins): 28 s on 16 vCPUs (AMD EPYC).", "Together these used 1.8 vCPU-hours."]}}